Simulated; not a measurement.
{"formula": "AlN", "crystal": "AlN", "space_group": "P6_3mc", "property": "how much a point defect lowers the lattice thermal conductivity", "of": {"defect": "Sb on Al's site", "site": "2b (0.3333, 0.6667, 0.0017)", "charge": 0, "unpaired_electrons": 0, "guest's_distance_from_that_site_in_r²SCAN_Å": 0.09, "masses_amu": {"Sb": 121.8, "Al": 27.0}, "1e20_per_cm3_as_percent_of_the_atoms": 0.1}, "series": ["Defects on Al's site in AlN, at a charge of 0, as scatterers of heat", "Sb on Al's site in AlN, at each charge, as a scatterer of heat", "Sb on Al's site in different crystals, at a charge of 0, as a scatterer of heat"], "method": {"programs": "VASP 6.6.1 for the forces, phono3py 4.13 for three-phonon scattering and the Boltzmann equation, FourPhonon 1.3 for four-phonon scattering, and our own scripts for the sum over the three lowest branches, isotope scattering (by Tamura's formula), relaxations, force constants and T-matrix", "steps": ["The defect's spin and starting structure were taken from a separate search of ours in VASP, among several structures. By that search's energies in r²SCAN, set against HSE06's band edges, this is its stable charge for Fermi levels from 3.33 to 4.81 eV above the valence-band top, in a gap of 5.6 eV.", "It was relaxed in r²SCAN in supercells of 72 and 192 sites, and from r²SCAN's structure in HSE06 and in PBEsol in 72, each at that method's own lattice constants. Since one k-point can distort a defect in the small supercell, r²SCAN relaxed it there with 3 symmetric ones, and the force that one alone then leaves was taken out of the other two methods' relaxations. Its distances and stretching constants are given for the large supercell in r²SCAN, and for the small one in the other two.", "In each of those, force constants were calculated for the guest and its first neighbours, and for any far-moved or spin-bearing atoms and their neighbours, by moves of ±0.02 Å, with symmetry used for equivalent atoms. In r²SCAN's small supercell that was done for the nearest 19 atoms, out to about the second neighbours, and every method takes the outer ones' part from there. HSE06 and PBEsol take the change from the small supercell to the large one from r²SCAN. Further out, to about 9 Å, the change in the force constants comes from the defect's strain and the pure crystal's third-order constants.", "Each phonon's rate of scattering is the T-matrix's, which holds to all orders for one defect in an endless crystal (after Mingo and others, 2010). It's averaged over the defect's orientations, multiplied by the concentration, and added to the phonon's other rates. A rate that is given for a frequency is a weighted mean over the phonons within about 12% of it, each scaled to it as the fourth power (or within about 20% and as the square, for the pure crystal's). So near a sharp resonance it can be far from the rate at that very frequency. Mass and bonds interfere, so their separate parts don't add up to the whole. A resonance here is a frequency at which one scattering channel's phase shift rises through an odd multiple of π/2, where that channel scatters as strongly as it can. It may be sharp or very broad, and is counted only if the shift goes on by at least 0.1π before it falls back. The shifts are found with the crystal's spectrum smoothed over about 0.2% of its highest frequency, so a resonance that needs a sharper feature of that spectrum, such as a flat band's edge, isn't counted. In 200 tests on coarser grids of frequencies and wavevectors, 96% gave the same result within 3%. In the others the lowest resonance moved by up to 60%, or was found on only one grid.", "The pure crystal was relaxed in each method, at 0 K and with no thermal expansion. HSE06's was relaxed in r²SCAN with the hybrid's change in the forces and stress added, as found in a supercell of 72 atoms.", "Its harmonic force constants come from moving each atom by ±0.02 Å, in r²SCAN in a supercell of 192 atoms. HSE06's and PBEsol's are those, plus the method's own difference from r²SCAN in 72 atoms. Each supercell has one k-point, away from Γ, and a cutoff of 420 eV. The dipoles' long-range part has VASP's Born charges in PBEsol, and the electronic permittivity in r²SCAN from our DFT code. It's multiplied by 1.01 in HSE06 and 0.92 in PBEsol, as fitted to their distant force constants.", "Its third- and fourth-order constants were fitted to the forces in small, randomly shaken supercells, in r²SCAN and in PBEsol. HSE06 has no fit of its own. It takes r²SCAN's, with the third order multiplied by 0.99, the ratio of the two methods' cubic forces in one shaken supercell.", "The conductivity is the lattice's alone, with three-phonon, four-phonon and natural isotope scattering, and is a mean over directions unless one is named. Relaxation times were summed over a mesh of 10,625 wavevectors, except in the three lowest branches, which our own script summed over 6,000 distinct ones that crowd towards Γ. There the three- and four-phonon rates are interpolated, with the three-phonon ones near Γ calculated on meshes two and four times as fine. For longer waves than were calculated, both are taken to fall as the square of the frequency. What the full solution of the Boltzmann equation adds to the relaxation times' result was taken from a mesh of 2,025 wavevectors, and the tunnelling between branches was added."], "known_error": "This method missed our pass mark against measurements at 300 K. For 11 impurities that give few free carriers, r²SCAN's added thermal resistivity is typically off by a factor of 1.6, either way, where the mark was 1.5. The worst three are off by 2.5 to 3, and the conductivity itself typically by 22%. Of 21 pairs of their samples that differ clearly, 15 are in the right order. A twelfth impurity gave no result. The change in the force constants is cut off beyond the nearest atoms, in every method alike. Against r²SCAN's own forces for a frozen sound wave, on ten dopants, that put the bonds' part of the scattering off by about 10% in the middle of the acoustic band, and by a typical factor of 1.5 (2.7 at worst) at the lowest frequencies tested, either way. Against published calculations of 12 defects, r²SCAN's added resistivity is within 40% for nine. For three shallow dopants it's about two to four times smaller than theirs, which we haven't explained."}, "results": {"r²SCAN": {"mean_conductivity_at_300_K_W_per_m_K": {"pure": 339, "1e17 per cm³": 335, "1e18 per cm³": 313, "1e19 per cm³": 233, "1e20 per cm³": 98.9, "1e21 per cm³": 25.5}, "defects_per_cm3_that_lower_it_by": {"a tenth": 1.4e+18, "half": 3e+19}, "with_1e20_defects_per_cm3": {"fall_at_300_K_percent": 71, "added_thermal_resistivity_at_300_K_m_K_per_kW": 7.2, "conductivity_at_300_K_with_part_of_the_scattering_W_per_m_K": {"the change of mass alone": 135, "the change of the bonds alone": 131}, "other_conductivities_W_per_m_K": {"across c, at 300 K": {"pure": 347, "with_defects": 98.9}, "along c, at 300 K": {"pure": 324, "with_defects": 99.0}, "at 200 K": {"pure": 724, "with_defects": 122}, "at 400 K": {"pure": 219, "with_defects": 83.6}, "at 600 K": {"pure": 129, "with_defects": 63.9}, "with boundaries that limit free paths to 20 nm, at 300 K": {"pure": 36.8, "with_defects": 26.9}, "with boundaries that limit free paths to 100 nm, at 300 K": {"pure": 103, "with_defects": 51.4}, "with boundaries that limit free paths to 1000 nm, at 300 K": {"pure": 227, "with_defects": 71.7}}, "below_which_half_of_the_heat_is_carried_by_relaxation_times_at_300_K": {"frequency_THz": {"pure": 5.4}, "free_path_nm": {"pure": 280}}, "mean_scattering_rates_of_phonons_at_300_K_per_ns": {"2 THz": {"by_the_defects": 18, "by_their_mass_alone": 2.0, "by_their_bonds_alone": 2.8, "in_the_pure_crystal": 3.2}, "3 THz": {"by_the_defects": 360, "by_their_mass_alone": 18, "by_their_bonds_alone": 29, "in_the_pure_crystal": 7.0}, "4 THz": {"by_the_defects": 190, "by_their_mass_alone": 170, "by_their_bonds_alone": 270, "in_the_pure_crystal": 13}, "6 THz": {"by_the_defects": 100, "by_their_mass_alone": 140, "by_their_bonds_alone": 110, "in_the_pure_crystal": 32}, "8 THz": {"by_the_defects": 120, "by_their_mass_alone": 58, "by_their_bonds_alone": 100, "in_the_pure_crystal": 63}, "12 THz": {"by_the_defects": 130, "by_their_mass_alone": 70, "by_their_bonds_alone": 97, "in_the_pure_crystal": 150}}}, "lowest_resonance": {"frequency_THz": 2.7}, "the_guest's_neighbours": [{"to": "3 N", "distance_Å": 2.09, "stretching_constant_eV_per_Å2": 10.9}, {"to": "1 N", "distance_Å": 2.62, "stretching_constant_eV_per_Å2": 0.7}], "Al's_neighbours_in_the_pure_crystal": [{"to": "3 N", "distance_Å": 1.89, "stretching_constant_eV_per_Å2": 9.0}, {"to": "1 N", "distance_Å": 1.9, "stretching_constant_eV_per_Å2": 8.2}], "principal_stiffnesses_against_moving_that_atom_alone_eV_per_Å2": {"Sb": [18.3, 19.2, 19.2], "Al in the pure crystal": [20.8, 23.0, 23.0]}}, "HSE06": {"mean_conductivity_at_300_K_W_per_m_K": {"pure": 334, "1e17 per cm³": 330, "1e18 per cm³": 309, "1e19 per cm³": 231, "1e20 per cm³": 98.0, "1e21 per cm³": 25.2}, "defects_per_cm3_that_lower_it_by": {"a tenth": 1.4e+18, "half": 3e+19}, "with_1e20_defects_per_cm3": {"fall_at_300_K_percent": 71, "added_thermal_resistivity_at_300_K_m_K_per_kW": 7.2, "conductivity_at_300_K_with_part_of_the_scattering_W_per_m_K": {"the change of mass alone": 134, "the change of the bonds alone": 130}, "other_conductivities_W_per_m_K": {"across c, at 300 K": {"pure": 342, "with_defects": 97.8}, "along c, at 300 K": {"pure": 320, "with_defects": 98.4}, "at 200 K": {"pure": 712, "with_defects": 120}, "at 400 K": {"pure": 216, "with_defects": 82.9}, "at 600 K": {"pure": 127, "with_defects": 63.3}, "with boundaries that limit free paths to 20 nm, at 300 K": {"pure": 36.8, "with_defects": 26.9}, "with boundaries that limit free paths to 100 nm, at 300 K": {"pure": 102, "with_defects": 51.3}, "with boundaries that limit free paths to 1000 nm, at 300 K": {"pure": 224, "with_defects": 71.3}}, "below_which_half_of_the_heat_is_carried_by_relaxation_times_at_300_K": {"frequency_THz": {"pure": 5.3}, "free_path_nm": {"pure": 280}}, "mean_scattering_rates_of_phonons_at_300_K_per_ns": {"2 THz": {"by_the_defects": 21, "by_their_mass_alone": 2.1, "by_their_bonds_alone": 3.2, "in_the_pure_crystal": 3.3}, "3 THz": {"by_the_defects": 310, "by_their_mass_alone": 19, "by_their_bonds_alone": 36, "in_the_pure_crystal": 7.1}, "4 THz": {"by_the_defects": 170, "by_their_mass_alone": 180, "by_their_bonds_alone": 300, "in_the_pure_crystal": 14}, "6 THz": {"by_the_defects": 100, "by_their_mass_alone": 140, "by_their_bonds_alone": 100, "in_the_pure_crystal": 32}, "8 THz": {"by_the_defects": 120, "by_their_mass_alone": 59, "by_their_bonds_alone": 100, "in_the_pure_crystal": 65}, "12 THz": {"by_the_defects": 130, "by_their_mass_alone": 70, "by_their_bonds_alone": 91, "in_the_pure_crystal": 150}}}, "lowest_resonance": {"frequency_THz": 2.7}, "the_guest's_neighbours": [{"to": "3 N", "distance_Å": 2.06, "stretching_constant_eV_per_Å2": 12.7}, {"to": "1 N", "distance_Å": 2.67, "stretching_constant_eV_per_Å2": 0.6}], "Al's_neighbours_in_the_pure_crystal": [{"to": "3 N", "distance_Å": 1.89, "stretching_constant_eV_per_Å2": 8.8}, {"to": "1 N", "distance_Å": 1.9, "stretching_constant_eV_per_Å2": 7.9}], "principal_stiffnesses_against_moving_that_atom_alone_eV_per_Å2": {"Sb": [19.5, 20.3, 20.3], "Al in the pure crystal": [20.6, 22.8, 22.8]}}, "PBEsol": {"mean_conductivity_at_300_K_W_per_m_K": {"pure": 308, "1e17 per cm³": 305, "1e18 per cm³": 285, "1e19 per cm³": 214, "1e20 per cm³": 90.2, "1e21 per cm³": 23.0}, "defects_per_cm3_that_lower_it_by": {"a tenth": 1.5e+18, "half": 3.1e+19}, "with_1e20_defects_per_cm3": {"fall_at_300_K_percent": 71, "added_thermal_resistivity_at_300_K_m_K_per_kW": 7.8, "conductivity_at_300_K_with_part_of_the_scattering_W_per_m_K": {"the change of mass alone": 125, "the change of the bonds alone": 116}, "other_conductivities_W_per_m_K": {"across c, at 300 K": {"pure": 314, "with_defects": 89.6}, "along c, at 300 K": {"pure": 297, "with_defects": 91.4}, "at 200 K": {"pure": 644, "with_defects": 109}, "at 400 K": {"pure": 201, "with_defects": 76.7}, "at 600 K": {"pure": 118, "with_defects": 58.7}, "with boundaries that limit free paths to 20 nm, at 300 K": {"pure": 35.5, "with_defects": 26.0}, "with boundaries that limit free paths to 100 nm, at 300 K": {"pure": 97.6, "with_defects": 49.2}, "with boundaries that limit free paths to 1000 nm, at 300 K": {"pure": 211, "with_defects": 67.8}}, "below_which_half_of_the_heat_is_carried_by_relaxation_times_at_300_K": {"frequency_THz": {"pure": 5.2}, "free_path_nm": {"pure": 260}}, "mean_scattering_rates_of_phonons_at_300_K_per_ns": {"2 THz": {"by_the_defects": 50, "by_their_mass_alone": 2.4, "by_their_bonds_alone": 4.6, "in_the_pure_crystal": 3.7}, "3 THz": {"by_the_defects": 150, "by_their_mass_alone": 25, "by_their_bonds_alone": 66, "in_the_pure_crystal": 7.8}, "4 THz": {"by_the_defects": 190, "by_their_mass_alone": 240, "by_their_bonds_alone": 330, "in_the_pure_crystal": 15}, "6 THz": {"by_the_defects": 100, "by_their_mass_alone": 100, "by_their_bonds_alone": 97, "in_the_pure_crystal": 36}, "8 THz": {"by_the_defects": 120, "by_their_mass_alone": 65, "by_their_bonds_alone": 100, "in_the_pure_crystal": 70}, "12 THz": {"by_the_defects": 120, "by_their_mass_alone": 65, "by_their_bonds_alone": 98, "in_the_pure_crystal": 180}}}, "lowest_resonance": {"frequency_THz": 2.4}, "the_guest's_neighbours": [{"to": "3 N", "distance_Å": 2.09, "stretching_constant_eV_per_Å2": 10.9}, {"to": "1 N", "distance_Å": 2.62, "stretching_constant_eV_per_Å2": 0.6}], "Al's_neighbours_in_the_pure_crystal": [{"to": "3 N", "distance_Å": 1.89, "stretching_constant_eV_per_Å2": 8.8}, {"to": "1 N", "distance_Å": 1.9, "stretching_constant_eV_per_Å2": 7.9}], "principal_stiffnesses_against_moving_that_atom_alone_eV_per_Å2": {"Sb": [16.9, 17.7, 17.7], "Al in the pure crystal": [19.6, 21.8, 21.8]}}}, "agreement": "At 300 K, 1e20 of these defects per cm³ lower the mean conductivity by 71% in r²SCAN, 71% in HSE06 and 71% in PBEsol. So the methods agree closely on the added resistivity, whose largest value is 1.09 times the smallest. Beside that of the Al that it replaces, the guest's mean stiffness is 15% lower in r²SCAN, 9% lower in HSE06 and 17% lower in PBEsol. In every method the changes of mass and of the bonds scatter about equally. The lowest resonance is at 2.7 THz in r²SCAN, 2.7 THz in HSE06 and 2.4 THz in PBEsol.", "structure": {"host": {"cell_in_Å": {"r²SCAN": {"a": 3.105, "c": 4.976}, "HSE06": {"a": 3.104, "c": 4.975}, "PBEsol": {"a": 3.113, "c": 4.982}}, "sites_in_r²SCAN": [["Al", "2b", 0.3333, 0.6667, 0.0017], ["N", "2b", 0.3333, 0.6667, 0.3833]], "starting_structure": "a measured one from the Crystallography Open Database"}, "the_guest's_place_in_r²SCAN_as_fractions_of_the_cell": [0.334, 0.667, 0.02], "nearby_atoms_in_r²SCAN_in_Å_from_the_guest_with_x_along_a_and_y_in_the_plane_of_a_and_b": [["Sb", 0.0, 0.0, 0.0], ["N", 1.67, -0.96, -0.82], ["N", 0.0, 1.93, -0.82], ["N", -1.67, -0.96, -0.82], ["N", 0.0, 0.0, 2.62], ["Al", -1.57, 2.72, -0.1], ["Al", 1.57, -2.72, -0.1], ["Al", 3.14, 0.0, -0.1], ["Al", 1.57, 2.72, -0.1], ["Al", -3.14, 0.0, -0.1], ["Al", -1.57, -2.72, -0.1], ["Al", 1.59, -0.92, 2.56], ["Al", 0.0, 1.84, 2.56], ["Al", -1.59, -0.92, 2.55], ["N", 0.0, 0.0, -3.21], ["Al", 1.57, -0.91, -2.7], ["Al", 0.0, 1.82, -2.7], ["Al", -1.58, -0.91, -2.7]]}, "notes": {"on all the methods": ["These values are for this defect alone, spread at random, with no clusters or precipitates. The higher concentrations may be far more than the crystal can dissolve.", "Spin–orbit coupling is left out.", "In r²SCAN, the added resistivity at 1e20 per cm³ changes by 2.1% without the finest mesh of wavevectors, by relaxation times, and by 1.7% if the second neighbours' own force constants come from the strain alone.", "The pure crystal's own force constants and scattering rates were calculated once beforehand, in 203 core-hours, which the runs below leave out."]}, "run_times": ["r²SCAN relaxation in VASP, 2 runs (72 to 192 atoms): 971 to 1,634 s each on 32 vCPUs (AMD EPYC).", "r²SCAN relaxation in VASP (72 atoms): 63 s on 16 vCPUs (Intel Xeon).", "r²SCAN force constants in VASP (72 atoms): 1,958 s on 16 vCPUs (AMD EPYC).", "the change in the force constants, and the supercell's stability, 4 runs: 2 s each on 4 vCPUs (AMD EPYC, Intel Xeon).", "r²SCAN force constants in VASP, 3 runs (192 atoms): 868 to 2,386 s each on 32 vCPUs (AMD EPYC).", "the T-matrix, and the Boltzmann equation in phono3py, 3 runs: 254 to 290 s each on 16 vCPUs (AMD EPYC).", "the scattering's phase shifts, for any resonances, 3 runs: 65 to 102 s each on 16 vCPUs (AMD EPYC, Intel Xeon).", "HSE06 relaxation in VASP (72 atoms): 310 s on 16 vCPUs (Intel Xeon).", "HSE06 force constants in VASP (72 atoms): 2,260 s on 16 vCPUs (AMD EPYC).", "PBEsol relaxation in VASP (72 atoms): 102 s on 16 vCPUs (AMD EPYC).", "PBEsol force constants in VASP (72 atoms): 591 s on 16 vCPUs (AMD EPYC)."]}